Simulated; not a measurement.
{"formula": "LaSc4In5", "space_group": "P4/mmm", "property": "optical response and colour of a metal", "method": {"name": "r²SCAN", "program": "dft", "known_error": "In our tests on 21 metals, its reflectance near 633 nm missed the measured one by 4 percentage points in the median, but by 19 to 28 in copper, TiN and AuAl₂, and in an earlier test by 38 in VN."}, "notes": ["The spectrum is that of independent particles, without local fields or spin–orbit coupling. The free electrons' damping isn't calculated, but taken as 0.1 eV. The transitions between bands are smeared by 0.1 eV, and their lifetimes, which would smooth peaks and dips, are left out.", "A reflectance is a flat surface's at normal incidence, and the colour is that of its mirror reflection in daylight. They and ε are means over polarisations. The film is free-standing and has that mean ε, and the sunlight is AM1.5G. The sphere is far smaller than the wavelength, and a value for a range is a mean over photon energy.", "r²SCAN misplaces the f levels of La, so the transitions from or to them are unreliable.", "The lowest plasmon is taken as the first energy at which ε₁ rises through zero with an ε₂ under 2, or under 5 if that zero is sharp. The strongest peak of energy loss can lie far higher. Over 8 eV ε₁ often grazes zero, so the plasmon can be many eV wide, and another zero could have counted. Its energy hasn't been tested against measurement."], "values": {"unscreened_plasma_energy_of_free_electrons_eV": 2.84, "least_unscreened_plasma_energy_over_polarisations_eV": 1.88, "polarisation_of_plasmon_and_onset": "across c", "lowest_plasmon_eV": 12.36, "interband_onset_eV": null, "reflectance_percent": {"450 nm": 55, "550 nm": 53, "633 nm": 58, "650 nm": 57}, "permittivity_at_633_nm": {"ε1": -2.6, "ε2": 22}, "interband_ε2": {"0.5 eV": 43, "0.75 eV": 54, "1 eV": 40, "1.25 eV": 37, "1.5 eV": 28, "2 eV": 21, "3 eV": 12, "5 eV": 11}, "plasmonic_quality_−ε1/ε2_at_633_nm": 0.12, "colour_CIELAB": {"L*": 79, "a*": 3, "b*": 0, "C*": 3}, "sunlight_absorbed_by_an_opaque_piece_percent": 41, "daylight_through_a_10_nm_film_percent": 24, "width_of_hyperbolic_range_eV": 0.0, "absorption_of_a_small_sphere_in_water_um2_per_um3": {"400 to 700 nm": 16, "700 to 1350 nm": 4.6}, "mean_interband_ε2_from_800_to_2500_nm": 42}, "structure": {"cell": {"a": 3.631, "c": 18.149}, "sites": [["La", "1a", 0, 0, 0], ["Sc", "2g", 0, 0, 0.2176], ["Sc", "2g", 0, 0, 0.406], ["In", "1d", 0.5, 0.5, 0.5], ["In", "2h", 0.5, 0.5, 0.1239], ["In", "2h", 0.5, 0.5, 0.3118]], "relaxed_in": "r²SCAN", "starting_structure": "a calculated one from the Alexandria database"}, "ground_state": {"method": "r²SCAN", "program": "dft", "energy_above_hull_meV_per_atom": 42, "magnetic_order": "none"}, "notes_on_the_results": {"notes": ["The free electrons' plasma energy is 2.84 eV (3.2 across c and 1.9 along c). The plasmon is given for light polarised across c, where the crystal conducts best. That polarisation's ε₁ first rises through zero at 0.43 eV, but with an ε₂ of 45 that is too damped to count as a plasmon. The lowest zero that is sharp, or has little loss, is the plasmon at 12.36 eV.", "Up to 8 eV, the mean ε₂ of the transitions between bands has local peaks of 57 at 0.7 eV and 11 at 5.2 eV. For light polarised across c, the ε₂ of the transitions between bands is already over 1 at 0.3 eV, the lowest energy that is looked at, so no onset is given. A clear window, in which it stays under 1 just above the plasmon, is looked for only where the plasmon lies under 5 eV.", "At 633 nm, depending on the polarisation, it reflects 57% across c and 59% along c, a contrast of 3 points by the unrounded values.", "The absorption of a small sphere of it in water has no strong, clear peak between 0.5 and 5 eV, but rises to 46 μm² per μm³ by 5 eV. The sphere's plasmon needs ε₁ near −3.5 and a small ε₂.", "From 1.20 eV to 1.93 eV, ε₁ is negative for one polarisation and positive for another, and that is the widest of several such stretches. But to count as hyperbolic it has to be larger in size than ε₂ in both, and no such range is 0.05 eV wide. Within that stretch it comes nearest at 1.76 eV, where ε is −3.7 + 22i across c and 3.9 + 25i along c."]}, "run_times": {"this_property": ["r²SCAN single point with independent-particle optics (10 atoms, 288 k-points, 162 bands, k·p interpolation between the k-points): 2.0 min on 4 vCPUs (AMD EPYC)."]}}